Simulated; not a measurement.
{"conductor": "Ti (hcp)", "boundary": "(11-25)[1-100] symmetric tilt boundary", "disorientation_deg": 65, "series": ["The resistance of grain boundaries in Ti (hcp): symmetric tilt about [1-100]", "The resistance of the (11-25)[1-100] symmetric tilt boundary in hcp conductors"], "method": "Landauer transmission at zero bias between two semi-infinite perfect crystals, from plane-wave PAW DFT in our DFT code, in r²SCAN, PBEsol and LDA, all on one structure. The junction's potential comes from a slab of 138 atoms, with about 15 Å or more of each crystal, k-points that span 38 Å or more, a Gaussian smearing of 0.1 eV and no search for lower electronic states. Each crystal's potential comes from a bulk run of its own. The plane waves fade out smoothly around 360 eV in r²SCAN, 330 eV in PBEsol and 360 eV in LDA. The conductance per area, G, is averaged over the electrons' energies at 300 K, with the atoms at rest, and is summed over 653 inequivalent k-points in r²SCAN, which the program refined. With G₁ and G₂ the perfect crystals' ballistic conductances, the specific resistance is 1/G − (1/G₁ + 1/G₂)/2, a formula that takes the arriving electrons' directions to be randomised. G is both spins' sum, as if they mixed freely in the crystals. 1 fΩ m² is 10⁻¹⁵ Ω m². In r²SCAN, PBEsol and LDA we left out the program's second self-consistent run, at 300 K and on refined k-points.", "structure_found_by": "The clean boundary is flat, ordered and at 0 K. 5,805 trials on interatomic potentials, ranked by the learned potential PET-MAD, proposed its forms. r²SCAN relaxed the best in a periodic bicrystal, whose boundaries are about 13 Å apart, and this is the lowest that ended soundly, or the simplest that ties with it. It was then set between two perfect crystals at r²SCAN's lattice, which were held at the offset of that bicrystal's grains, and r²SCAN relaxed the 24 Å between them again, in a slab with about 7 Å or more of each.", "tests": "On 15 ordered grain boundaries in 11 conductors, 25 Å of each crystal in the slab changed the resistance by at most 0.5%. Relaxing a region about 10 Å thicker around each of those boundaries changed its resistance by at most 2%. As a second code, SIESTA with TBtrans repeated 200 of our smaller ordered boundaries in PBEsol, on the same structures and by the same formula. Of those, 95 had a guest, and 183 were drawn at random. It gave no result on 2 more. Our DFT code's whole resistance differed from SIESTA's by a median 1.3%, and by at most 20%.", "lab_check": "This method missed its lab check. As a share of what measured polycrystals show for each boundary crossed, which is itself uncertain by up to twofold, the median resistance of clean coincidence boundaries was about 90% in Al, 20% in Cu and 20% in Ni. Against less certain measurements it was about 50% in Au and 80% in Mo. Aluminium's coherent twin resisted 9 times as much as in its one measurement, in each of two programs. Earlier studies by this method missed too, as real boundaries in bulk metals resisted more than the calculated ones.", "doubts": ["Some of these results are doubtful; see the notes after them."], "results": {"r²SCAN": {"specific_resistance_fOhm_m2": 3.93, "conductance_per_fOhm_m2": 0.1841, "perfect_crystal's_ballistic_conductance_per_fOhm_m2": 0.666, "percent_of_channels_reflected": 72.4, "specific_resistance_by_spin_fOhm_m2": {"up": 8.22, "down": 7.48}, "largest_moment_inside_each_crystal_muB": [-0.19, -0.18], "program's_estimate_of_the_k_sum's_error_in_the_conductance_percent": 0.7}, "PBEsol": {"specific_resistance_fOhm_m2": 3.52, "conductance_per_fOhm_m2": 0.2011, "perfect_crystal's_ballistic_conductance_per_fOhm_m2": 0.69, "percent_of_channels_reflected": 70.9, "specific_resistance_by_spin_fOhm_m2": {"up": 7.04, "down": 7.04}, "program's_estimate_of_the_k_sum's_error_in_the_conductance_percent": 0.8}, "LDA": {"specific_resistance_fOhm_m2": 3.45, "conductance_per_fOhm_m2": 0.2045, "perfect_crystal's_ballistic_conductance_per_fOhm_m2": 0.695, "percent_of_channels_reflected": 70.6, "specific_resistance_by_spin_fOhm_m2": {"up": 6.9, "down": 6.9}, "program's_estimate_of_the_k_sum's_error_in_the_conductance_percent": 0.8}}, "range_across_methods_as_percent_of_their_mean": 13.2, "resistivity_that_one_such_boundary_across_a_line_every_10_nm_would_add_uOhm_cm": {"r²SCAN": 39.3, "PBEsol": 35.2, "LDA": 34.5}, "copper_calculated_likewise": {"boundary": "Σ5 (210)[001] symmetric tilt boundary", "specific_resistance_fOhm_m2": {"r²SCAN": 0.142, "PBEsol": 0.14, "LAK": 0.146}, "this_boundary's_over_that": {"r²SCAN": 28, "PBEsol": 25}}, "the_boundary": {"about": "In r²SCAN, for the clean boundary in the periodic bicrystal. A bond joins atoms within 3.52 Å. An atom is disturbed if its neighbours lie, as a root mean square, over a tenth of the shortest bond from their places in either grain. The grains are distorted even in their middles, so the bicrystal's two boundaries interact. ", "lattice_constants_A": [2.936, 2.936, 4.638], "energy_J_m2": 0.673, "excess_volume_A3_per_A2": 0.08, "repeat's_area_A2": 44.1, "the_boundary's_plane_is": "no mirror or glide plane", "disturbed_atoms_per_nm2": 43.0, "net_bonds_missing_per_nm2": 6.8, "shortest_distances_A": {"bicrystal": {"Ti–Ti": 2.54}, "bulk": {"Ti–Ti": 2.87}}}, "its_electrons": {"method": "r²SCAN", "percent_reflected_at_0.15_eV_below_the_Fermi_level_at_it_and_0.15_eV_above": [69, 72, 75], "least_and_most_moment_muB": {"Ti": [-0.6, 0.48]}}, "structure": {"repeat_in_the_plane_A": [[5.0848, 0.0, 0.0], [2.5424, 8.6821, 0.0]], "lower_crystal": {"fills_the_heights_below_A": 0.368, "vectors_A": [[5.0848, 0.0, 0.0], [2.5424, 8.6821, 0.0], [2.5424, 1.2408, 0.7842]], "atoms_A": [["Ti", 2.94, 4.91, 6.446], ["Ti", 4.635, 3.671, 8.406]]}, "atoms_between_A": [["Ti", 4.618, 8.629, 0.562], ["Ti", 2.943, 4.903, 0.952], ["Ti", 4.643, 1.177, 1.319], ["Ti", 5.471, 6.144, 1.719], ["Ti", 2.11, 2.443, 2.16], ["Ti", 2.937, 7.387, 2.551], ["Ti", 4.606, 3.67, 2.921], ["Ti", 5.508, 8.635, 3.273], ["Ti", 2.093, 4.902, 3.694], ["Ti", 0.358, 1.185, 4.035], ["Ti", 4.654, 6.159, 4.459], ["Ti", 2.911, 2.465, 4.981], ["Ti", 7.156, 7.406, 5.312], ["Ti", 5.531, 3.69, 5.643], ["Ti", 4.607, 8.636, 5.943], ["Ti", 2.918, 4.911, 6.459], ["Ti", 4.743, 1.232, 6.768], ["Ti", 5.43, 6.173, 7.202], ["Ti", 2.095, 2.512, 7.882], ["Ti", 2.975, 7.479, 8.058], ["Ti", 4.587, 3.699, 8.334], ["Ti", 5.512, 8.639, 8.568], ["Ti", 2.142, 5.006, 9.252], ["Ti", 5.225, 1.303, 9.534], ["Ti", 4.634, 6.193, 9.925], ["Ti", 3.019, 2.695, 10.803], ["Ti", 7.172, 7.58, 10.851], ["Ti", 5.567, 3.71, 11.023], ["Ti", 2.083, 0.111, 11.136], ["Ti", 2.684, 5.145, 12.209], ["Ti", 5.054, 1.391, 12.346], ["Ti", 5.291, 6.455, 12.455], ["Ti", 2.986, 0.249, 13.695], ["Ti", 4.598, 3.764, 13.669], ["Ti", 3.037, 7.639, 13.79], ["Ti", 2.023, 2.814, 13.816], ["Ti", 5.547, 6.314, 14.95], ["Ti", 4.985, 1.385, 15.17], ["Ti", 2.959, 5.118, 15.423], ["Ti", 4.646, 8.723, 16.203], ["Ti", 5.564, 3.779, 16.391], ["Ti", 7.218, 7.575, 16.66], ["Ti", 2.985, 2.612, 16.768], ["Ti", 4.72, 6.254, 17.574], ["Ti", 0.303, 1.334, 17.954], ["Ti", 2.16, 5.005, 18.229], ["Ti", 3.011, 0.052, 18.817], ["Ti", 4.63, 3.773, 19.091], ["Ti", 3.0, 7.506, 19.429], ["Ti", 2.159, 2.562, 19.715], ["Ti", 5.515, 6.251, 20.283], ["Ti", 4.728, 1.285, 20.694], ["Ti", 2.984, 4.996, 21.014], ["Ti", 2.114, 0.05, 21.475], ["Ti", 5.56, 3.765, 21.811], ["Ti", 7.223, 7.482, 22.182], ["Ti", 2.969, 2.546, 22.556], ["Ti", 4.686, 6.241, 23.009], ["Ti", 0.43, 1.278, 23.418], ["Ti", 2.135, 5.003, 23.771], ["Ti", 3.006, 0.047, 24.177], ["Ti", 4.673, 3.766, 24.551]], "upper_crystal": {"fills_the_heights_above_A": 24.754, "vectors_A": [[-5.0848, 0.0, 0.0], [-2.5424, -8.6821, 0.0], [-2.5424, -1.2408, 0.7842]], "atoms_A": [["Ti", 4.687, 3.772, 19.069], ["Ti", 2.992, 5.011, 21.029]]}}, "notes_on_the_results": {"doubts": ["Few or none of the search's random starts led straight to this form, so a lower one may well exist.", "The bicrystal in which it was searched was distorted even in its grains' middles, so thicker grains may have another form.", "In PBEsol and LDA: the program warned of lost moment."]}, "run_times": ["r²SCAN relaxation between two leads, in our DFT code (98 atoms): 83 s on one H100.", "r²SCAN transmission in our DFT code (138 atoms): 344 s on one H100.", "PBEsol transmission in our DFT code (138 atoms): 291 s on one H100.", "LDA transmission in our DFT code (138 atoms): 393 s on one H100."]}